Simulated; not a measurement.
{"formula": "Cr3C2", "space_group": "Pnma", "property": "a calculation that gave no result", "of": "relaxed structure and ground state", "method": {"name": "LAK", "program": "VASP 6.6.1", "in_general": "The crystal is relaxed with density functional theory in VASP, a plane-wave PAW code, using LAK, a meta-GGA functional, with spin. DFT starts from a learned potential's guess (PET-MAD or PET-OMat) where that lies near the starting structure, and from the starting structure too where the guess goes far. A few collinear magnetic orders are tried wherever a moment survives, and the relaxation keeps the starting symmetry unless such an order lowers it. All this is at 0 K, for perfectly ordered crystals, without zero-point energy, spin–orbit coupling, a Hubbard U or long-range dispersion forces. VASP gives the energies, forces and stresses, and our own optimiser moves the atoms and the cell, with the stress corrected for the finite cutoff."}, "notes": ["Its times may leave out other runs that it had begun."], "structure": {"relaxed_in": null, "starting_structure": "a measured one from the Crystallography Open Database", "before_relaxation": {"space_group": "Pnma", "cell": {"a": 5.533, "b": 2.829, "c": 11.472}, "sites": [["Cr", "4c", 0.0163, 0.25, 0.0983], ["Cr", "4c", 0.1808, 0.25, 0.7265], ["Cr", "4c", 0.3691, 0.25, 0.9313], ["C", "4c", 0.0993, 0.25, 0.2939], ["C", "4c", 0.2404, 0.25, 0.5469]]}}, "notes_on_the_results": {"notes": ["It was stopped before it finished."]}, "run_times": {"this_calculation": ["VASP, LAK single point (20 atoms, 30 k-points, spin-polarised, light settings): 18 min on 4 vCPUs (Intel Xeon).", "The learned potential PET-OMat, finite-difference Hessian to precondition DFT's relaxation (20 atoms): 10 s on 4 vCPUs (Intel Xeon).", "VASP, LAK relaxation, unfinished (20 atoms, 112 k-points, spin-polarised): 6.0 h on 16 vCPUs (AMD EPYC).", "Together these used 97 vCPU-hours."]}}